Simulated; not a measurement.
{"formula": "La2Au3Ga", "space_group": "Pmm2", "property": "plasma frequency and Fermi velocity", "method": {"name": "r²SCAN", "program": "The DFT code and BoltzTraP2 26.3.1", "known_error": "In our tests on 28 metals, its plasma frequencies missed the measured ones by 13% in the median and were mostly too high, most of all in the magnets Fe and FeSn, at 1.7 and 2.6 times the measured."}, "notes": ["BoltzTraP2 interpolated the bands from 612 irreducible k-points. The sums over the Fermi surface are at 300 K, without spin–orbit coupling. The plasma frequency is Drude's, unscreened. All electrons are taken to have one mean free path λ, which isn't calculated. Correlations that make electrons heavier are left out."], "structure": {"cell": {"a": 3.787, "b": 4.626, "c": 8.193}, "sites": [["La", "1a", 0, 0, 0], ["La", "1b", 0, 0.5, 0.4881], ["Au", "1c", 0.5, 0, 0.3349], ["Au", "1c", 0.5, 0, 0.6763], ["Au", "1d", 0.5, 0.5, 0.141], ["Ga", "1d", 0.5, 0.5, 0.8199]], "relaxed_in": "r²SCAN", "starting_structure": "a calculated one from the Alexandria database"}, "values": {"plasma_frequency_eV": 3.64, "rms_fermi_velocity_1e5_m_per_s": 4.61, "resistivity_times_mean_free_path_1e-16_ohm_m2": 18.9, "lowest_plasma_frequency_eV": 3.08, "highest_plasma_frequency_eV": 3.95, "resistivity_times_mean_free_path_along_best_axis_1e-16_ohm_m2": 16.6, "resistivity_times_mean_free_path_along_worst_axis_1e-16_ohm_m2": 25.0}, "ground_state": {"method": "r²SCAN", "program": "dft", "energy_above_hull_meV_per_atom": 0, "magnetic_order": "none"}, "notes_on_the_results": {"notes": ["The plasma frequency is 3.95 eV along c, 3.82 along a and 3.08 along b, with a root mean square of 3.64. On their own k-mesh, these sums have 0.57 states per eV and atom at the Fermi level.", "The resistivity times λ is 16.6 × 10⁻¹⁶ Ω m² along c, 17.1 along a and 25.0 along b, with a harmonic mean of 18.9."]}, "run_times": {"this_property": ["r²SCAN single point with band energies (6 atoms, 320 k-points, bands at 100 k-points): 36 s on 4 vCPUs (AMD EPYC).", "r²SCAN single point with band energies, 4 runs (6 atoms, 320 k-points): from 14 s (bands at 245 k-points) to 23 s (bands at 612 k-points) on 16 vCPUs (AMD EPYC), summing to 77 s.", "BoltzTraP2, band interpolation and Boltzmann transport, 3 runs (6 atoms, 7 bands): from 6 s (100 irreducible k-points) to 10 s (612 irreducible k-points) on 4 vCPUs (Intel Xeon), summing to 23 s.", "Together these used 24 vCPU-minutes."]}}